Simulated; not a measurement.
{"formula": "KTlF2", "space_group": "P2_1/m", "property": "band gap", "method": {"name": "HSE06, without phonons or spin–orbit coupling, but for the values that name the coupling", "program": "dft", "known_error": "In our tests on ten halides of Tl or Pb, HSE06 without spin–orbit coupling missed the measured gap by 0.3 eV on average, either way."}, "notes": ["HSE06's band edges were sought on its k-mesh, at points where the ground state's bands lie at or near their edges, and where its own levels pointed to a narrower gap. So a place that symmetry doesn't fix is usually taken from those bands, and is only rough.", "The change that spin–orbit coupling makes to the gap is from HSE06 made self-consistent with it.", "In our tests on five halides of Tl or Pb, HSE06's gap with the coupling was 0.4 to 1.0 eV narrower than the measured one.", "Coordinates of k are in the reciprocal axes of the conventional cell."], "values": {"band_gap_eV": 4.01, "gap_type": "indirect", "valence_top_at": "near k = (0.5, 0.36, −0.5)", "conduction_bottom_at": "near k = (0.05, 0.38, −0.5)", "least_direct_gap_eV": 4.16, "least_direct_gap_at": "near k = (0.5, 0.36, −0.5)", "band_gap_with_spin_orbit_eV": 3.83, "least_direct_gap_with_spin_orbit_eV": 3.9}, "structure": {"cell": {"a": 5.41, "b": 5.314, "c": 5.63, "beta": 91.09}, "sites": [["K", "2e", 0.0015, 0.25, 0.2617], ["Tl", "2e", 0.5088, 0.25, 0.7729], ["F", "2e", 0.0337, 0.25, 0.747], ["F", "2e", 0.5028, 0.25, 0.3392]], "relaxed_in": "r²SCAN", "starting_structure": "a calculated one from the Open Quantum Materials Database"}, "ground_state": {"method": "r²SCAN", "program": "dft", "energy_above_hull_meV_per_atom": 24, "band_gap_eV": 3.42, "band_gap_with_spin_orbit_eV": 3.24, "magnetic_order": "none"}, "run_times": {"this_property": ["HSE06 single point with band energies, 2 runs (8 atoms): 4 s (24 k-points, bands at 3 k-points) and 6 s (36 k-points, bands at 8 k-points) on 16 vCPUs (AMD EPYC).", "HSE06+SOC single point with band energies (8 atoms, 24 k-points, bands at 3 k-points): 24 s on 16 vCPUs (AMD EPYC).", "Together these used 9.1 vCPU-minutes."]}}